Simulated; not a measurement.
{"formula": "PrBO3", "space_group": "Pnma", "property": "orbital make-up of the electronic states", "method": {"name": "r²SCAN, with Löwdin's projections of the states", "program": "our DFT code", "known_error": "In our tests on 61 crystals, our DFT code and VASP agreed within 0.05 eV on a centre and 1 point on a share nine times in ten, but another choice of orbitals often changes a share by 10 to 60% of itself, and typically moves a centre by 0.1 eV, or by 0.3 for an early metal's d and 0.7 for a metal's p."}, "notes": ["Our DFT code projects the states on free atoms' orbitals, made orthogonal by Löwdin's method, and our own script averages over energy, so counts and shares are approximate.", "A shell's centre is the mean energy of the middle 80% of its filled states, over all its element's atoms, and its marks are the means around their 10% and 90% points. Its count includes its share of the bonds, so a formally empty shell has one too.", "What a shell has below the lowest energy that is counted, as in the 2s bands of N, O and F, is left out, so its count can be short.", "Energies are from the valence-band top, and states are counted down to −12 eV. A shell may have gaps between its marks, so its centre is a mean and needn't be a level. Weight in a distant band can pull a mark far out, and the centre too.", "The shares of the highest filled and the lowest empty state are means over any states that are degenerate with them. Those within 0.3 eV can differ, since a flatter band nearby can outweigh that state.", "The rest of the states lies in shells that aren't named, such as most elements' outer s, or in no orbital, as between the atoms. Most metals' empty p shells aren't projected on, so their neighbours' counts and shares take in part of that weight.", "The d shell of Pr is wide enough to take in part of the neighbours' states, so its weight in the filled states can be too high.", "The remaining notes are on the crystal's structure and ground state.", "Pr is calculated as trivalent, with its 4f electrons held in the core, so their moment and levels are left out. Its PAW file is pslibrary's, regenerated with an added f projector that was set by agreement with VASP.", "Pr's filled 4f level can really lie above the anions' bands, and narrow the gap greatly.", "The gap in r²SCAN is usually too narrow, unless a real 4f level lies inside it."], "caution": "The crystal's structure or ground state is in some doubt; see the notes after the results.", "values": {"filled_shells": {"Pr 5d": {"electrons_per_atom": 1.1, "centre_eV": -2.84, "lower_mark_eV": -5.3, "upper_mark_eV": -1.0}, "B 2p": {"electrons_per_atom": 1.0, "centre_eV": -4.22, "lower_mark_eV": -5.1, "upper_mark_eV": -2.8}, "O 2p": {"electrons_per_atom": 4.9, "centre_eV": -2.46, "lower_mark_eV": -5.1, "upper_mark_eV": -0.7}}, "shares_within_0.3_eV_of_the_valence_band_top_percent": {"O 2p": 96, "Pr 5d": 2, "the rest": 1}, "shares_within_0.3_eV_of_the_conduction_band_bottom_percent": {"Pr 5d": 86, "O 2p": 7, "B 2p": 4, "the rest": 4}, "shares_of_the_highest_filled_state_percent": {"O 2p": 99, "the rest": 1}, "shares_of_the_lowest_empty_state_percent": {"Pr 5d": 89, "O 2p": 5, "B 2p": 2, "the rest": 4}}, "structure": {"cell": {"a": 5.799, "b": 5.074, "c": 8.178}, "sites": [["Pr", "4c", 0.2428, 0.25, 0.0846], ["B", "4c", 0.0837, 0.25, 0.7384], ["O", "4c", 0.0992, 0.25, 0.5717], ["O", "8d", 0.0878, 0.0167, 0.8234]], "relaxed_in": "r²SCAN", "starting_structure": "a calculated one from the Materials Project"}, "ground_state": {"method": "r²SCAN", "program": "our DFT code", "energy_above_hull_meV_per_atom": 0, "magnetic_order_without_4f_moments": "none"}, "notes_on_the_results": {"notes": ["The remaining notes are on the crystal's structure and ground state.", "Only estimates put some other structures of this formula higher, so one may still be lower. They rest on stored DFT results in VASP's r²SCAN, shifted by a fit to the scale of our DFT code's r²SCAN. Only the shift depends on structures that a learned potential relaxed."]}, "run_times": {"this_property": ["Our DFT code, r²SCAN single point with density of states (20 atoms, 75 k-points, 770-point k-mesh for the density of states): 23 s on 16 vCPUs (AMD EPYC)."]}}